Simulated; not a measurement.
{"formula": "HgO2", "space_group": "Pbca", "property": "Bader charges", "method": {"name": "r²SCAN+rVV10, with Bader's analysis of the density", "program": "our DFT code", "known_error": "In our tests on over 100 crystals, our DFT code's and VASP's mean charges of an element differed by 0.01 e in the median, and by about 0.3 e at most, in perchlorates, where our DFT code's match a calculation with all the electrons."}, "notes": ["A Bader charge is not an oxidation state: in a salt it's usually smaller, and in an alloy it also counts how the atoms share the space.", "Our own script averages the atoms' charges, and gives any maximum of the density on a bond between two like atoms of a non-metal or metalloid to those atoms.", "The values leave out spin–orbit coupling."], "caution": "The crystal's structure or ground state is in some doubt; see the notes after the results.", "values": {"mean_charges_e": {"Hg": 1.08, "O": -0.54}, "mean_basin_volumes_Å3": {"Hg": 20.1, "O": 11.7}}, "structure": {"cell": {"a": 4.818, "b": 6.053, "c": 5.975}, "sites": [["Hg", "4a", 0, 0, 0], ["O", "8c", 0.0853, 0.0735, 0.4308]], "relaxed_in": "r²SCAN+rVV10", "starting_structure": "a measured one from the Crystallography Open Database"}, "ground_state": {"method": "r²SCAN+rVV10", "program": "our DFT code", "energy_above_hull_meV_per_atom": 302, "magnetic_order": "none"}, "notes_on_the_results": {"notes": ["The remaining notes are on the crystal's structure and ground state.", "At its size, the gap in r²SCAN+rVV10 is typically 20 to 40% too narrow, by our tests, and can be under half the real one."]}, "run_times": {"this_property": ["Our DFT code, r²SCAN+rVV10 single point with Bader charges (12 atoms, 240 k-points): 21 s on 4 vCPUs (AMD EPYC)."]}}